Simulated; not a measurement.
{"formula": "LaScTaIr2", "space_group": "I-4m2", "property": "plasma frequency and Fermi velocity", "method": {"name": "r²SCAN", "program": "The DFT code and BoltzTraP2 26.3.1", "known_error": "In our tests on 28 metals, its plasma frequencies missed the measured ones by 13% in the median and were mostly too high, most of all in the magnets Fe and FeSn, at 1.7 and 2.6 times the measured."}, "notes": ["BoltzTraP2 interpolated the bands from 444 irreducible k-points. The sums over the Fermi surface are at 300 K, without spin–orbit coupling. The plasma frequency is Drude's, unscreened. All electrons are taken to have one mean free path λ, which isn't calculated. Correlations that make electrons heavier are left out."], "structure": {"cell": {"a": 4.45, "c": 10.831}, "sites": [["La", "2a", 0, 0, 0], ["Sc", "2c", 0, 0.5, 0.25], ["Ta", "2d", 0, 0.5, 0.75], ["Ir", "4e", 0, 0, 0.378]], "relaxed_in": "r²SCAN", "starting_structure": "a calculated one from the Alexandria database"}, "values": {"plasma_frequency_eV": 2.98, "rms_fermi_velocity_1e5_m_per_s": 3.25, "resistivity_times_mean_free_path_1e-16_ohm_m2": 18.7, "lowest_plasma_frequency_eV": 2.5, "highest_plasma_frequency_eV": 3.19, "resistivity_times_mean_free_path_along_best_axis_1e-16_ohm_m2": 16.6, "resistivity_times_mean_free_path_along_worst_axis_1e-16_ohm_m2": 25.3}, "ground_state": {"method": "r²SCAN", "program": "dft", "energy_above_hull_meV_per_atom": 62, "magnetic_order": "none"}, "notes_on_the_results": {"notes": ["The plasma frequency is 3.19 eV in the ab plane and 2.50 along c, with a root mean square of 2.98. On their own k-mesh, these sums have 0.69 states per eV and atom at the Fermi level.", "The resistivity times λ is 16.6 × 10⁻¹⁶ Ω m² in the ab plane and 25.3 along c, with a harmonic mean of 18.7."]}, "run_times": {"this_property": ["r²SCAN single point with band energies, 4 runs (5 atoms, 400 k-points): from 16 s (bands at 89 k-points) to 35 s (bands at 320 k-points) on 4 vCPUs (AMD EPYC), summing to 1.8 min.", "r²SCAN single point with band energies (5 atoms, 400 k-points, bands at 444 k-points): 14 s on 16 vCPUs (AMD EPYC).", "BoltzTraP2, band interpolation and Boltzmann transport, 3 runs (5 atoms, 4 bands): from 4 s (89 irreducible k-points) to 5 s (444 irreducible k-points) on 4 vCPUs (Intel Xeon), summing to 13 s.", "Together these used 12 vCPU-minutes."]}}